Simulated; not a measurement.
{"formula": "BaCa5Te6", "space_group": "C2/m", "property": "relaxed structure and formation energy", "method": {"name": "r²SCAN+rVV10", "program": "dft", "known_error": "On compounds with a large volume per atom in our tests, it missed measured formation enthalpies by 0.06 eV per atom and volumes by 1.7% on average. Its competing phases and elements may have used any of our builds. Put on one zero, their energies agreed within 0.13 meV per atom in nine of ten, but about one magnetic run in fifty ended in another state."}, "notes": ["A learned potential took the relaxation's first steps, and DFT finished it. No distortion of lower symmetry was looked for, except any that an order of spins or orbitals brings, so the crystal may be unstable against one.", "The values with spin–orbit coupling rest on a further run, with no atom moved. All the others leave it out.", "The hull is built from a list of measured and predicted phases of these elements, in the same method. Most of those were relaxed by a learned potential and then loosely by DFT, which in a few left the potential's cell as it was.", "A label such as Ca1 counts that element's sites, in the structure's order.", "The formation energy is relative to bcc Ba, fcc Ca and trigonal Te.", "Our list of phases has no other structure of this formula, so none was compared.", "The gap in r²SCAN+rVV10 is typically 20 to 30% too narrow, by our tests.", "With spin–orbit coupling a gap in r²SCAN+rVV10 is usually too narrow, so it needn't be nearer the real one than the gap without."], "structure": {"cell": {"a": 7.926, "b": 13.724, "c": 7.918, "beta": 109.57}, "sites": [["Ba", "2a", 0, 0, 0], ["Ca", "2d", 0, 0.5, 0.5], ["Ca", "4g", 0, 0.3323, 0], ["Ca", "4h", 0, 0.1632, 0.5], ["Te", "4i", 0.2622, 0, 0.7416], ["Te", "8j", 0.2391, 0.3257, 0.7414]], "relaxed_in": "r²SCAN+rVV10", "before_relaxation": {"source": "a calculated one from the Alexandria database", "space_group": "C2/m", "cell": {"a": 7.992, "b": 13.838, "c": 7.987, "beta": 109.57}, "sites": [["Ba", "2a", 0, 0, 0], ["Ca", "2d", 0, 0.5, 0.5], ["Ca", "4g", 0, 0.3321, 0], ["Ca", "4h", 0, 0.1635, 0.5], ["Te", "4i", 0.2625, 0, 0.7411], ["Te", "8j", 0.2388, 0.3255, 0.7414]]}}, "values": {"formation_energy_eV_per_atom": -1.933, "energy_above_hull_meV_per_atom": 25, "cohesive_energy_eV_per_atom": 4.29, "band_gap_eV": 1.86, "gap_is_direct": false, "least_direct_gap_eV": 2.52, "density_g_per_cm3": 4.51, "volume_Å3_per_atom": 33.82, "magnetic_order": "none", "formation_energy_with_spin_orbit_eV_per_atom": -1.924, "band_gap_with_spin_orbit_eV": 1.6, "least_direct_gap_with_spin_orbit_eV": 2.36, "dimensions_of_bonding": 3, "is_polar": false, "nearest_neighbours_Å": {"Ca–Te": 3.1, "Ba–Te": 3.37}, "neighbours": {"Ba": "6 Te at 3.37 Å [BaTe₆ octahedron]", "Ca1": "6 Te (2 at 3.10 and 4 at 3.25 Å) [CaTe₆ octahedron, angles 85 to 95°]", "Ca2": "6 Te (2 at 3.21, 2 at 3.22 and 2 at 3.23 Å) [CaTe₆ octahedron, angles 88 to 95°]", "Ca3": "6 Te (2 at 3.13, 2 at 3.21 and 2 at 3.26 Å) [CaTe₆ octahedron, angles 87 to 95°]", "Te1": "5 Ca (1 at 3.10, 2 at 3.21 and 2 at 3.23 Å) and 1 Ba at 3.37 Å", "Te2": "5 Ca at 3.13 to 3.26 Å and 1 Ba at 3.37 Å"}, "lowest_mixture_of_other_formulas": [{"formula": "CaTe", "space_group": "Fm-3m", "share_of_atoms": 0.833, "formation_energy_eV_per_atom": -1.927, "structure_is_from": "the Materials Project"}, {"formula": "BaTe", "space_group": "Fm-3m", "share_of_atoms": 0.167, "formation_energy_eV_per_atom": -2.114, "structure_is_from": "the Materials Project"}], "energy_above_that_mixture_meV_per_atom": 25}, "notes_on_the_results": {"notes": ["Through its 6 Te, Ba shares edges with 12 Ca, and corners with 6 Ca. Through their 6 Te, Ca1 and Ca3 each share edges with 2 Ba and 10 Ca, and corners with 2 Ba and 4 Ca (Ca–Te–Ca 175°). Through its 6 Te, Ca2 shares edges with 3 Ba and 9 Ca, and corners with 6 Ca (Ca–Te–Ca 175°).", "The relaxed crystal is itself among the listed phases, one from Alexandria.", "No moments survive from a start with parallel spins.", "The band gap is indirect, from Γ to the zone-boundary point k = (0.5, 0.5, −0.5). The least direct gap lies at the zone-boundary point k = (0.5, 0.5, −0.5). Here k is in the reciprocal axes of the conventional cell."]}, "run_times": {"relaxation_and_ground_state": ["The learned potential PET-MAD, first guess at the structure, which DFT may not use (12 atoms): 15 s on 4 vCPUs (AMD EPYC).", "r²SCAN+rVV10 single point, 2 runs (12 atoms, 3×3×3 k-mesh): 12 s and 24 s (spin-polarised) on 4 vCPUs (AMD EPYC).", "r²SCAN+rVV10 single point (12 atoms, 96 k-points): 8 s on 16 vCPUs (AMD EPYC).", "r²SCAN+rVV10 relaxation (12 atoms, 3×3×3 k-mesh, 4 steps): 10 s on 16 vCPUs (AMD EPYC).", "r²SCAN+rVV10 single point with band energies, 3 runs (12 atoms, 3×3×3 k-mesh): from 12 s (bands at 52 k-points) to 22 s (bands at 80 k-points) on 16 vCPUs (AMD EPYC), summing to 46 s.", "r²SCAN+rVV10+SOC single point with band energies, 2 runs (12 atoms, 3×3×3 k-mesh): 18 s (bands at 11 k-points) and 18 s (with a search for the band edges over many further k-points) on 16 vCPUs (AMD EPYC).", "Together these used 30 vCPU-minutes."]}}